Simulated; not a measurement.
{"material": "amorphous SiO₂/largely crystalline HfO₂ with an oxide layer of 75% Tb and 25% Ti", "family": "dipole layers between amorphous silica and largely crystalline hafnia", "design": {"dopant": "Ti", "codopant": "Tb", "share": 75}, "added_cations_1e14_per_cm2": {"Tb": 5.44, "Ti": 1.81}, "method": "Learned potentials made this structure. NEP89 quenched the two films, and PET-MAD relaxed them, and then, with every mass set to 25 u, melted the middle of the stack at 5000 K, held it at 3200 K for 4.5 ps, cooled it to 1400 K in 9 ps and then to 100 K, and relaxed it. r²SCAN in our DFT code at 500 eV (PAW, Γ point, dipole correction) then relaxed it for up to 12 steps, towards 0.12 eV/Å. Atoms tagged 0 stayed where the potentials put them, and those tagged 2 moved as one body. The undoped stacks' and crystalline oxides' values were calculated beforehand in our DFT code, with the same PAW files. A threshold shift is the vacuum step of a blank, which is the same stack with a layer of HfO₂, less this stack's. The learned potential is poor for open 4f shells, so it melted Y in place of Tb, and only the DFT relaxation tells the two apart. There Tb is trivalent, with its 4f electrons held in the core, so their levels are left out of the gap.", "check_against_measurements": "This method missed its check: for six elements, differences between mean shifts were 0.32 V off, where 0.25 was allowed and predicting no change gives 0.44. That supports a large change's direction, and not its size. The other quantities are unchecked. No measured shift was compared for Tb. Measured with Ti alone, in other stacks: about +0.25 V for 1 nm of its oxide (Maeng et al., Applied Physics Letters 96, 082905, 2010).", "limits": "There is no silicon channel, gate metal or fixed charge, and the layer was put at the interface by hand. The potentials have no explicit long-range electrostatics. PET-MAD's energies favour large dipoles more than r²SCAN's do, so it probably exaggerates differences between layers. The slab's free faces can set its gap. The melt's height is fixed by an assumed volume for each oxide, which the added thickness mostly repeats.", "note": "This is one small glass. Its step scatters from glass to glass by 0.6 to 1.2 V, depending on the layer, so only the mean of many is a prediction. A state's shares are as our DFT code divides it among the atoms, and another division would give other shares.", "caution": "Some of these results are doubtful; see the notes after them.", "zero_of_the_shifts": "The blank only adds HfO₂ to HfO₂, which should shift nothing, yet its vacuum step lies 0.26 ± 0.05 V from that of the stack with no layer, for an unknown cause. So the zero of these shifts is unsure by about that much, and those from the blank were mostly more negative than the measured ones. This layer's mean shift is negative from the blank and positive from the stack with no layer, so the calculation doesn't show which way it moves a threshold.", "threshold_shift_of_all_cells_V": {"mean": -0.257, "standard_error": 0.068, "cells": 128, "mean_from_the_stack_with_no_layer": 0.008}, "r2SCAN": {"vacuum_step_hafnia_less_silica_eV": -1.881, "slab_gap_eV": 3.677, "highest_filled_state_shares": {"O": 0.94, "Si": 0.02, "Hf": 0.0, "Tb": 0.03, "Ti": 0.0}, "lowest_empty_state_shares": {"O": 0.28, "Si": 0.0, "Hf": 0.09, "Tb": 0.02, "Ti": 0.61}, "threshold_shift_V": 0.337, "largest_force_left_eV_per_angstrom": 0.11, "dopants": {"Tb": {"effective_coordination_number": 5.62, "oxygen_bond_angstrom": 2.314, "share_of_its_oxygens_on_Si": 0.58, "share_of_its_oxygens_on_Hf": 0.42}, "Ti": {"effective_coordination_number": 4.54, "oxygen_bond_angstrom": 1.885, "share_of_its_oxygens_on_Si": 0.2, "share_of_its_oxygens_on_Hf": 0.7}}, "Si_O_Si_bridges": 40, "oxygens_on_one_Si": 17, "O_O_bonds": 0}, "structure_from_the_learned_potentials": {"cell_angstrom": [10.5, 10.5, 29.0], "elements": "O Si Si Si O O O Si O O O O O O O Si O O Si Si O O Si O O Si O O Si O Si O Si O Si O O O Si O O O O O Si Si O O O Si O O O O Si O O Si O O O O O Si O Si O Si Si Si O O O O O Hf O Hf O O Hf Hf Hf Hf Hf O O O Hf O O O O Hf O Hf O O O O O O O O O O O O O Hf O Hf Hf O Hf Hf O O O O Hf Hf O O O Hf O O Hf O Hf Hf Hf O O O Hf O O O O Hf O O O O O Tb O Tb O O O Ti Ti O O Tb Tb O Tb O O Tb O", "tags": "111010100110101011000100100011101000011111101111011010101000010100111010111121111111212121222221221212221222122122211111211122211122221122122121111111111111111111111", "positions_angstrom": [[10.036, 8.348, 12.296], [6.564, 8.636, 10.485], [0.63, 8.411, 13.479], [6.634, 8.382, 7.46], [5.65, 3.288, 13.397], [3.826, 2.789, 8.775], [7.839, 7.646, 10.945], [9.465, 2.589, 8.228], [0.504, 2.255, 7.764], [6.953, 2.06, 11.419], [10.083, 6.203, 10.787], [0.215, 10.23, 7.722], [10.319, 8.051, 14.87], [9.564, 5.928, 6.041], [5.106, 9.112, 11.291], [0.152, 10.073, 6.086], [2.926, 3.204, 11.099], [6.468, 4.721, 11.402], [8.408, 1.641, 5.791], [4.251, 2.934, 7.235], [5.741, 6.997, 7.462], [2.912, 3.041, 17.833], [5.97, 5.375, 7.383], [7.142, 5.053, 6.319], [4.113, 5.19, 10.109], [5.689, 0.572, 6.053], [8.088, 7.968, 6.917], [10.138, 7.206, 8.351], [10.427, 1.74, 10.874], [2.373, 3.814, 13.669], [5.755, 5.428, 10.148], [8.391, 1.663, 7.426], [3.002, 4.02, 9.717], [6.766, 9.087, 8.902], [2.854, 0.858, 6.099], [1.548, 0.157, 5.427], [4.211, 0.313, 5.383], [1.054, 0.948, 9.968], [0.676, 6.455, 9.566], [7.127, 4.034, 15.362], [4.931, 5.396, 15.0], [8.493, 6.409, 13.154], [1.618, 4.908, 9.338], [4.683, 4.481, 6.936], [9.076, 7.074, 11.79], [2.203, 0.376, 14.209], [2.627, 1.269, 12.895], [9.414, 2.464, 9.831], [3.076, 2.492, 6.174], [1.412, 0.929, 19.109], [5.626, 7.036, 10.268], [6.43, 4.784, 8.819], [1.881, 7.413, 10.04], [9.149, 4.119, 7.831], [6.832, 3.418, 12.287], [2.651, 0.53, 7.709], [4.559, 2.908, 15.791], [9.586, 7.378, 6.818], [9.504, 0.503, 5.393], [8.792, 3.213, 5.392], [6.974, 1.133, 5.202], [0.61, 2.714, 11.954], [6.045, 9.573, 6.547], [5.509, 3.872, 14.933], [5.433, 1.809, 7.09], [8.686, 4.574, 6.338], [9.447, 0.811, 11.757], [7.831, 0.748, 11.835], [2.164, 2.8, 12.462], [1.196, 0.878, 8.343], [7.318, 10.02, 11.041], [10.424, 8.464, 5.92], [6.41, 5.546, 18.545], [0.029, 0.432, 18.414], [1.355, 2.368, 19.944], [10.218, 6.299, 15.955], [10.166, 1.141, 21.982], [3.065, 3.864, 19.568], [1.765, 6.274, 16.358], [8.487, 5.044, 19.802], [9.007, 10.246, 14.694], [10.089, 3.88, 19.472], [10.166, 9.161, 19.677], [4.988, 6.97, 18.222], [6.666, 4.92, 23.371], [1.334, 4.971, 19.753], [4.917, 8.872, 23.735], [4.885, 10.406, 19.961], [4.917, 7.504, 22.265], [2.01, 7.619, 13.225], [3.161, 3.67, 21.785], [6.665, 6.388, 21.976], [10.169, 3.67, 21.788], [10.165, 4.919, 23.374], [3.163, 1.141, 21.98], [8.371, 6.596, 18.477], [4.912, 3.623, 23.736], [1.418, 8.869, 23.737], [4.962, 7.835, 20.067], [10.164, 6.389, 21.981], [6.541, 0.143, 18.079], [1.417, 3.622, 23.748], [1.414, 0.812, 23.797], [8.415, 0.815, 23.796], [3.537, 5.61, 18.673], [8.412, 6.067, 23.794], [6.672, 3.668, 21.788], [4.916, 0.813, 23.79], [4.902, 2.986, 19.956], [4.916, 2.254, 22.264], [6.673, 8.917, 21.782], [8.468, 1.273, 18.219], [1.415, 7.504, 22.262], [1.414, 6.066, 23.795], [8.416, 7.506, 22.263], [1.567, 6.591, 18.487], [9.717, 2.829, 17.865], [8.277, 6.573, 16.394], [8.426, 2.493, 20.101], [1.422, 7.769, 20.134], [10.165, 10.166, 23.368], [3.242, 9.33, 19.733], [10.2, 5.5, 17.932], [7.309, 8.881, 14.811], [3.167, 6.39, 21.98], [6.668, 10.169, 23.367], [10.168, 8.918, 21.781], [8.499, 7.802, 20.141], [6.622, 9.426, 19.769], [6.846, 8.145, 18.196], [1.415, 2.257, 22.271], [8.417, 2.258, 22.269], [3.164, 10.165, 23.367], [8.42, 3.624, 23.746], [10.248, 4.475, 15.162], [3.136, 8.086, 18.113], [3.164, 4.918, 23.372], [6.669, 1.14, 21.977], [1.42, 10.269, 20.282], [4.917, 6.066, 23.798], [8.419, 8.872, 23.738], [6.79, 3.785, 19.594], [3.165, 8.917, 21.78], [10.252, 7.908, 18.09], [2.818, 0.501, 18.418], [5.285, 7.783, 16.337], [8.463, 10.318, 16.576], [3.622, 7.477, 11.326], [0.744, 10.06, 13.84], [5.434, 9.778, 13.511], [7.538, 0.438, 13.423], [5.004, 7.634, 13.491], [9.311, 1.716, 14.951], [8.795, 3.406, 14.722], [6.584, 9.411, 16.539], [5.433, 0.043, 15.835], [8.289, 3.561, 12.998], [3.478, 7.368, 15.013], [2.167, 3.419, 15.76], [6.84, 2.623, 18.003], [4.785, 1.557, 17.558], [1.926, 1.342, 15.446], [8.458, 10.342, 19.745], [6.845, 6.661, 14.592], [3.317, 9.702, 14.37]]}, "structure_after_r2SCAN": {"cell_angstrom": [10.5, 10.5, 29.0], "elements": "O Si Si Si O O O Si O O O O O O O Si O O Si Si O O Si O O Si O O Si O Si O Si O Si O O O Si O O O O O Si Si O O O Si O O O O Si O O Si O O O O O Si O Si O Si Si Si O O O O O Hf O Hf O O Hf Hf Hf Hf Hf O O O Hf O O O O Hf O Hf O O O O O O O O O O O O O Hf O Hf Hf O Hf Hf O O O O Hf Hf O O O Hf O O Hf O Hf Hf Hf O O O Hf O O O O Hf O O O O O Tb O Tb O O O Ti Ti O O Tb Tb O Tb O O Tb O", "tags": "111010100110101011000100100011101000011111101111011010101000010100111010111121111111212121222221221212221222122122211111211122211122221122122121111111111111111111111", "positions_angstrom": [[10.083, 8.229, 12.152], [6.518, 8.484, 10.431], [0.738, 8.253, 13.274], [6.634, 8.382, 7.46], [5.7, 3.066, 13.242], [3.826, 2.789, 8.775], [7.909, 7.553, 10.752], [9.465, 2.589, 8.228], [0.504, 2.255, 7.764], [6.919, 1.884, 11.206], [10.152, 6.07, 10.674], [0.215, 10.23, 7.722], [10.536, 7.85, 14.686], [9.564, 5.928, 6.041], [4.984, 9.01, 11.073], [0.152, 10.073, 6.086], [2.76, 3.141, 11.001], [6.477, 4.6, 11.367], [8.408, 1.641, 5.791], [4.251, 2.934, 7.235], [5.741, 6.997, 7.462], [3.074, 2.724, 17.621], [5.97, 5.375, 7.383], [7.142, 5.053, 6.319], [4.098, 5.123, 10.146], [5.689, 0.572, 6.053], [8.088, 7.968, 6.917], [10.138, 7.206, 8.351], [10.409, 1.62, 10.858], [2.478, 3.581, 13.616], [5.743, 5.335, 10.158], [8.391, 1.663, 7.426], [2.969, 3.99, 9.67], [6.766, 9.087, 8.902], [2.854, 0.858, 6.099], [1.548, 0.157, 5.427], [4.211, 0.313, 5.383], [1.064, 0.885, 9.96], [0.703, 6.405, 9.455], [7.244, 3.936, 15.09], [5.023, 5.227, 14.827], [8.585, 6.227, 12.943], [1.64, 4.886, 9.207], [4.683, 4.481, 6.936], [9.125, 6.957, 11.614], [2.325, 0.184, 14.029], [2.777, 1.082, 12.727], [9.456, 2.456, 9.839], [3.076, 2.492, 6.174], [1.727, 0.641, 18.826], [5.669, 6.933, 10.248], [6.43, 4.784, 8.819], [1.885, 7.391, 9.883], [9.149, 4.119, 7.831], [6.862, 3.229, 12.127], [2.651, 0.53, 7.709], [4.754, 2.724, 15.671], [9.586, 7.378, 6.818], [9.504, 0.503, 5.393], [8.792, 3.213, 5.392], [6.974, 1.133, 5.202], [0.591, 2.413, 12.079], [6.045, 9.573, 6.547], [5.604, 3.708, 14.758], [5.433, 1.809, 7.09], [8.686, 4.574, 6.338], [9.381, 0.576, 11.555], [7.784, 0.632, 11.786], [2.196, 2.602, 12.404], [1.196, 0.878, 8.343], [7.143, 9.749, 11.384], [10.424, 8.464, 5.92], [6.688, 5.245, 18.285], [0.355, 0.13, 18.118], [1.656, 2.054, 19.704], [10.427, 6.138, 15.749], [10.478, 0.83, 21.679], [3.362, 3.582, 19.297], [1.981, 5.952, 16.112], [8.757, 4.73, 19.554], [9.146, 10.177, 14.405], [10.399, 3.609, 19.218], [10.482, 8.867, 19.36], [5.28, 6.672, 17.929], [6.978, 4.609, 23.068], [1.642, 4.686, 19.503], [5.23, 8.561, 23.432], [5.17, 10.093, 19.706], [5.23, 7.193, 21.962], [2.112, 7.459, 13.023], [3.474, 3.359, 21.482], [6.978, 6.077, 21.673], [10.482, 3.358, 21.485], [10.478, 4.608, 23.07], [3.476, 0.829, 21.676], [8.608, 6.281, 18.237], [5.225, 3.312, 23.432], [1.731, 8.558, 23.434], [5.239, 7.523, 19.764], [10.477, 6.077, 21.677], [6.822, -0.117, 17.82], [1.73, 3.311, 23.444], [1.727, 0.5, 23.494], [8.728, 0.504, 23.493], [3.841, 5.301, 18.382], [8.724, 5.756, 23.491], [6.985, 3.356, 21.484], [5.229, 0.502, 23.486], [5.208, 2.671, 19.615], [5.229, 1.943, 21.961], [6.986, 8.606, 21.479], [8.818, 1.007, 17.91], [1.727, 7.192, 21.959], [1.727, 5.754, 23.492], [8.729, 7.195, 21.96], [1.858, 6.28, 18.207], [10.14, 2.542, 17.601], [8.493, 6.331, 16.178], [8.746, 2.188, 19.8], [1.743, 7.482, 19.832], [10.478, 9.855, 23.065], [3.535, 9.015, 19.427], [10.453, 5.228, 17.723], [7.531, 8.736, 14.516], [3.48, 6.078, 21.677], [6.98, 9.858, 23.064], [10.48, 8.607, 21.478], [8.826, 7.511, 19.848], [6.927, 9.156, 19.475], [7.129, 7.862, 17.934], [1.727, 1.945, 21.968], [8.73, 1.947, 21.966], [3.477, 9.854, 23.064], [8.733, 3.312, 23.443], [10.372, 4.322, 14.93], [3.424, 7.77, 17.766], [3.477, 4.607, 23.068], [6.982, 0.829, 21.674], [1.728, 9.972, 19.996], [5.23, 5.754, 23.494], [8.732, 8.561, 23.435], [7.097, 3.468, 19.284], [3.477, 8.606, 21.477], [10.584, 7.628, 17.762], [3.127, 0.182, 18.137], [5.572, 7.575, 16.08], [8.722, 10.099, 16.297], [3.583, 7.383, 11.193], [0.858, 9.907, 13.602], [5.554, 9.638, 13.276], [7.574, 0.543, 13.404], [5.144, 7.485, 13.314], [9.466, 1.63, 14.796], [8.908, 3.291, 14.462], [6.83, 9.183, 16.275], [5.634, -0.199, 15.611], [8.364, 3.329, 12.734], [3.627, 7.221, 14.877], [2.061, 3.204, 15.678], [7.22, 2.362, 17.676], [5.041, 1.299, 17.306], [2.013, 1.109, 15.278], [8.778, 10.044, 19.417], [6.966, 6.472, 14.384], [3.418, 9.505, 14.216]]}, "notes_on_the_results": {"known_limit": "Where our DFT code holds a lanthanide's 4f shell in the core, it uses pslibrary's PAW files with an added f projector. That projector was set by agreement with VASP, so a repeat in VASP isn't wholly independent. "}, "run_times": ["melt and quench of 2 cells with the learned potential PET-MAD, 64 runs (165 atoms): 2,053 to 5,616 s each on 4 vCPUs (AMD EPYC, Intel Xeon).", "r²SCAN relaxation in our DFT code, 128 runs (165 atoms): 130 to 933 s each on 16 vCPUs (AMD EPYC, Intel Xeon).", "HSE06 single point in our DFT code, 4 runs (165 atoms): 661 to 766 s each on 16 vCPUs (AMD EPYC)."]}